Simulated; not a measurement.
{"formula": "Cd3BeS4", "space_group": "I-42m", "property": "point defect", "of": {"defect": "Cd on S's site"}, "method": {"name": "r²SCAN supercell at one k-point, searched from several starting structures in PBEsol, corrected for its size, and set against HSE06's band edges", "program": "VASP 6.6.1, with our DFT code for the band edges and the permittivity, and pydefect 0.10.1 for the correction"}, "notes": ["Charges from +2 to −4 were calculated, in a supercell of 48 atoms whose images lie 10.5 Å apart. There, at one mean-value k-point, away from Γ, VASP relaxed 24 defect structures with PBEsol, and then, with r²SCAN, the best at each charge that the defect held. A relaxation stops, often at its first step in the second functional, once it is predicted to gain under 4 meV more in the first or 8 meV in the second, and that gain is counted. One that runs out of steps may have up to 50 meV left. The size correction (after Kumagai and Oba) uses a static permittivity of 8.9 to 9.2 by axis.", "The remaining notes are on the crystal's structure and ground state.", "The gap in r²SCAN is typically 20 to 30% too narrow, by our tests."], "caution": "Some of these results are doubtful; see the notes after them.", "structure": {"cell": {"a": 5.634, "c": 11.119}, "sites": [["Cd", "2a", 0, 0, 0], ["Cd", "4d", 0, 0.5, 0.25], ["Be", "2b", 0, 0, 0.5], ["S", "8i", 0.2186, 0.2186, 0.3887]], "relaxed_in": "r²SCAN", "starting_structure": "a calculated one from the Alexandria database"}, "values": {"host_band_gap_eV": 2.71, "stable_charges": [2, 1, 0], "transition_levels": [{"charges": "+2/+1", "above_valence_band_eV": 1.82, "below_conduction_band_eV": 0.88}, {"charges": "+1/0", "above_valence_band_eV": 2.13, "below_conduction_band_eV": 0.58}], "formation_energy_with_fermi_level_at_valence_band_top_eV": {"+2": -1.29, "+1": 0.53, "0": 2.66, "-1": 5.54, "-2": 9.01}, "formation_energy_with_fermi_level_in_mid_gap_eV": 1.42, "growth_for_these_energies": {"favours_the_defect": "most", "chemical_potentials_from_elements_at_0_K_eV": {"Cd": 0.0, "S": -1.62}, "in_equilibrium_with": ["the phases into which the crystal would decompose, in its place", "elemental Cd", "solid CdS from the Materials Project"]}, "opposite_growth": {"chemical_potentials_from_elements_at_0_K_eV": {"Cd": -1.62, "S": 0.0}, "in_equilibrium_with": ["the phases into which the crystal would decompose, in its place", "elemental S", "solid CdS from the Materials Project"], "adds_to_formation_energy_eV": 3.24}, "unpaired_electrons": {"+2": 0, "+1": 1, "0": 0}, "capture_of_a_carrier": {"charge_before": 1, "captures": "hole", "zero_phonon_line_eV": 1.82, "relaxation_energy_eV": 0.56, "mean_phonon_energy_meV": 22, "huang_rhys_factor": 25.6, "classical_barrier_to_nonradiative_capture_eV": 0.7, "emission_peak_if_radiative_eV": 1.26, "emission_width_at_300_K_eV": 0.41}}, "ground_state": {"method": "r²SCAN", "program": "our DFT code", "energy_above_hull_meV_per_atom": 32, "magnetic_order": "none"}, "notes_on_the_results": {"notes": ["Aligned by the mean electrostatic potential, HSE06's valence-band top lies 0.39 eV below r²SCAN's, and its conduction-band bottom 0.16 eV above r²SCAN's, whose gap is 2.15 eV with the supercell's settings. Unless it is said below, a deep level stays put while those edges move, so its depth changes by that edge's shift.", "No negative state was found to be stable in the gap (though the crossing (0/−1) lies only 0.18 eV inside the conduction band).", "At a charge of 0, it has 3 Cd at 2.63 to 2.84 Å and 1 Be at 2.68 Å, where S had 1 Be at 2.14 Å and 3 Cd at 2.53 to 2.56 Å, and lies 0.7 Å off the site, and one Be atom has moved 0.8 Å away from the defect's site. At a charge of +1, with one unpaired electron and 68% of the atoms' spin on three Cd and two S, it has 1 Be at 2.69 Å, 3 Cd at 2.74 to 2.83 Å and 2 S at 3.10 Å, where S had 1 Be at 2.14 Å and 3 Cd at 2.53 to 2.56 Å, and lies 0.6 Å off the site, and one Be atom has moved 0.8 Å away from the defect's site. At a charge of +2, it has 1 Be at 2.70 Å, 3 Cd at 2.92 to 3.00 Å and 1 S at 3.26 Å, where S had 1 Be at 2.14 Å and 3 Cd at 2.53 to 2.56 Å, and one Be atom has moved 0.8 Å away from the defect's site.", "These energies put the crystal 32 meV per atom above its competing phases of other formulas, so it is taken as level with them, which narrows the chemical potentials' range or fixes them.", "At a charge of +1 the defect can capture a hole from the valence-band top, which frees 1.82 eV. The atoms then move, by 8.7 amu^½ Å in mass-weighted distance, and give 0.56 eV to phonons, so the emission peaks at 1.26 eV. Of that relaxation, 0.16 eV is the correction for the cell's size, mostly for the ions' polarisation beyond it. The motion and its forces are only those within the cell. By the forces that set off that motion, the phonons' mean energy is 22 meV, and so the Huang–Rhys factor is 26. That makes the band 0.26 eV wide at half its height in the cold, and 0.41 eV at 300 K. The two states' parabolas cross 0.70 eV up, which is the classical barrier to capture without light. Any error in HSE06's gap passes into these energies. Stiff modes rule the phonons' mean energy, so the Huang–Rhys factor is a lower bound. In our tests in GaN, this method's emission peaks were 0.15 to 0.9 eV too low.", "With the Fermi level at the valence-band top, the formation energy is 12.89 eV at a charge of −3 and 16.99 eV at −4. By these runs those charges are never stable, and in a larger cell the defect may not keep them.", "With the Fermi level less than 0.65 eV above the valence-band top its energy is below zero, so it would form until it had pushed the Fermi level back. The supercell's shape and volume were held, and the strain around this Cd reaches its images, so the formation energies may be too high or too low.", "Only the nearest neighbours are listed, so longer bonds may be left out. HSE06 often makes so wide a gap too narrow, by a few tenths of an eV or, in the widest, by over 2 eV, so levels may lie further from one edge or both than is given, and one just inside the true gap may be missed. The edges' error also passes into the formation energies of charged states, and of those with a shallow or localised carrier."], "on_the_method": {"known_error": "This sort of defect wasn't checked systematically, but donors' levels deeper than 0.1 eV were 0.4 eV from measured ones on average, and anion vacancies' 0.6 eV; formation energies were 0.5 eV off for Schottky and Frenkel pairs, nearly all in halides, and a like calculation of neutral oxygen vacancies was 0.8 eV off."}}, "run_times": {"this_property": ["Our DFT code, r²SCAN single point (8 atoms, 75 k-points): 5 s on 4 vCPUs (AMD EPYC 9R45).", "Our DFT code, HSE06 single point with band energies (8 atoms, 75 k-points, bands at 2 k-points): 43 s on 16 vCPUs (Intel Xeon).", "Our DFT code, r²SCAN single point with band energies (8 atoms, 5×5×5 k-mesh, bands at 4 k-points): 8 s on 4 vCPUs (Intel Xeon Platinum 8175M).", "Our DFT code, r²SCAN DFPT Γ-point phonons, permittivity and Born charges with their ground state (8 atoms, 5×5×5 k-mesh, further k-points of its own for the field's response): 28 s on 16 vCPUs (AMD EPYC).", "pydefect, finite-size charge corrections, 28 runs: 2 to 3 s each on 4 vCPUs (AMD EPYC), summing to 67 s.", "Its runs, timed or not, include those on the perfect crystal, and any on an element, but not those behind its hull of competing phases."]}}